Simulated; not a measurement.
{"material": "amorphous Zn₄₃In₃₀Ga₂₇ oxide", "nominal_atomic_percent": {"Ga": 11.82, "In": 13.13, "O": 56.24, "Zn": 18.82}, "how_its_cells_were_made": "The learned potential PET-MAD-S 1.6 cooled 6 melts of about 101 atoms (starting temperature 3200 to 3600 K) at 70 to 210 K/ps, with its pressure corrected to DFT's, to 45% of their starting temperature, and then to 300 K in a few ps. VASP, in r²SCAN+rVV10 without spin, then relaxed each glass's atoms and volume at 0 K. Springs kept the hot anions from pairing. So fast a quench leaves more disorder than a real glass has, and the composition may really crystallise or unmix.", "cell": "Number 6 of 6. One cell's values scatter about the glass's.", "atoms_in_the_cell": {"Ga": 12, "In": 14, "O": 58, "Zn": 19}, "structure": {"method": "A learned potential's quench, last relaxed in r²SCAN+rVV10 by our DFT code.", "cubic_cell_side_angstrom": 10.939, "positions_angstrom": {"Ga": [[3.64, 7.47, 7.56], [1.3, 9.5, 7.36], [4.69, 10.4, 2.33], [6.26, 4.33, 6.88], [0.08, 8.19, 0.11], [4.13, 4.1, 1.12], [10.55, 4.21, 9.03], [3.17, 4.18, 7.13], [2.42, 1.43, 3.04], [6.5, 2.15, 0.45], [0.65, 9.55, 2.88], [10.57, 1.26, 3.56]], "In": [[8.82, 6.25, 6.6], [6.17, 10.03, 10.82], [5.04, 1.65, 8.78], [6.11, 8.53, 4.95], [8.12, 2.7, 3.33], [8.53, 1.76, 9.08], [3.22, 0.64, 6.18], [1.24, 3.36, 0.95], [0.1, 4.32, 4.26], [3.35, 5.4, 4.24], [8.68, 7.98, 2.66], [6.89, 0.88, 6.2], [9.07, 9.55, 8.44], [3.15, 9.08, 10.42]], "O": [[9.2, 1.16, 2.37], [3.24, 2.49, 7.86], [5.1, 5.7, 0.59], [1.26, 0.66, 7.07], [3.1, 2.59, 1.71], [6.74, 0.9, 9.89], [5.97, 0.52, 1.49], [4.38, 7.18, 3.9], [1.87, 8.26, 3.08], [8.04, 7.51, 4.63], [1.19, 4.83, 8.38], [9.98, 2.32, 4.97], [6.95, 6.64, 2.47], [10.36, 7.09, 1.56], [4.73, 8.88, 1.11], [7.14, 8.89, 9.42], [3.61, 5.62, 8.24], [9.19, 4.56, 3.06], [1.54, 1.7, 10.52], [7.53, 4.88, 5.68], [10.47, 2.46, 8.4], [1.49, 9.76, 9.26], [0.76, 2.61, 2.88], [4.61, 4.41, 2.95], [1.08, 0.19, 3.8], [6.67, 2.22, 4.66], [0.17, 9.83, 1.06], [9.17, 5.08, 8.28], [4.75, 9.89, 4.05], [4.87, 2.85, 10.69], [6.74, 3.26, 1.91], [4.2, 10.89, 10.04], [2.99, 0.01, 1.91], [3.42, 1.83, 4.51], [2.75, 9.54, 6.13], [5.15, 7.68, 6.58], [8.16, 8.07, 7.18], [5.07, 0.41, 7.08], [6.39, 5.6, 8.32], [8.09, 5.9, 0.09], [2.04, 4.69, 5.73], [4.38, 7.89, 9.23], [2.58, 4.82, 0.34], [9.88, 8.04, 9.7], [7.94, 9.16, 1.09], [1.82, 7.6, 7.53], [7.43, 10.11, 5.19], [7.92, 3.13, 10.48], [9.51, 0.09, 10.06], [10.52, 5.88, 5.54], [9.91, 9.38, 3.61], [10.48, 9.44, 6.85], [4.67, 4.25, 5.94], [1.8, 7.46, 0.06], [6.64, 2.7, 7.69], [1.58, 5.2, 3.04], [10.65, 4.29, 10.88], [8.65, 0.55, 7.36]], "Zn": [[9.14, 9.2, 5.44], [4.99, 2.96, 4.19], [2.12, 5.85, 9.74], [10.38, 1.31, 6.66], [0.96, 6.05, 6.81], [7.7, 4.76, 9.49], [6.84, 5.05, 1.29], [4.95, 5.96, 9.66], [1.49, 6.72, 1.95], [5.07, 7.15, 2.02], [9.13, 10.69, 1.06], [6.42, 7.75, 8.04], [3.39, 1.24, 0.3], [9.58, 5.26, 1.19], [0.49, 0.1, 10.35], [8.16, 7.72, 10.61], [1.49, 1.92, 8.58], [7.51, 5.66, 4.0], [3.16, 8.73, 4.41]]}}, "density": {"method": "The volume that VASP's r²SCAN+rVV10 gave after the learned potential's quench.", "known_error": "It was 4% from the measured density (root mean square) in 45 oxide glasses and dense films.", "g_per_cm3": 5.85}, "thermal_conductivity": {"method": "Calculated by the harmonic theory of Allen and Feldman, in r²SCAN+rVV10 without spin, by our plane-wave PAW DFT code. That relaxed the cell's atoms again at its volume, to 0.003 eV/Å, and found its force constants by perturbation theory, at 500 eV and Γ. They were interpolated to 4×4×4 wavevectors, with the long-ranged forces of the Born charges. A mode's diffusivity sums its couplings to the others by the heat flux, and we gave that sum's delta function a Gaussian's standard deviation of 0.96 meV, which is four spacings of the lower half of the modes. The modes have Bose–Einstein statistics, and the structure is frozen at every temperature. Anharmonicity, the long free paths of sound waves, any electrons' heat and a film's interfaces are left out.", "known_error": "It usually reads low, and it failed its check on films. For about 55 bulk oxide glasses at room temperature, it gave a median 0.8 of the measured value, and 0.65 to 1.1 for eight in ten. About a quarter of those were measured as diffusivities, which we multiplied by our own heat capacities. For 19 oxide and nitride films the median was 0.8 too, but that range was 0.5 to 1.6, and it predicted the changes between one laboratory's films no better than assuming none. In–Zn and In–Ga–Zn oxides read 0.45 to 0.75, and no oxide of Hf or Zr could be checked. Other temperatures are nearly unchecked, and the cold values can be much lower still, as Si₃N₄'s was at 100 K.", "at_300_k_w_per_m_k": 0.731, "along_x_y_and_z_at_300_k_w_per_m_k": [0.769, 0.672, 0.752], "by_temperature_w_per_m_k": {"100 K": 0.441, "150 K": 0.559, "200 K": 0.639, "250 K": 0.693, "300 K": 0.731, "400 K": 0.777, "500 K": 0.801, "600 K": 0.816}}, "dielectric_response": {"method": "Perturbation theory in r²SCAN+rVV10 by our DFT code, on a shifted 2×2×2 mesh, with the ions' part from the harmonic modes at Γ. One soft mode can dominate that part in a cell.", "known_error": "These weren't themselves checked against measurements. In 356 oxide cells both constants were a median 2% above those of a method in VASP, whose static constant erred by about 25% against measured oxides. That one was 1.6 to 1.8 times too high for five of nine films with much La or Zr, and only 0.4 to 0.6 of the four highest measured constants, those of Nb₂O₅, SrTa₂O₆, LaLuO₃ and a bismuth borate.", "electronic_dielectric_constant": 4.13, "static_dielectric_constant": 14.0, "mean_born_charges_e": {"Ga": 2.88, "In": 3.2, "O": -2.06, "Zn": 2.1}}, "notes_on_the_results": {"remarks": ["1 of the 6 melts showed Bragg peaks at first, and ended amorphous only when cooled again, faster."]}, "run_times": ["r²SCAN+rVV10 relaxation, perturbation theory with a field and Allen–Feldman sums in our DFT code (103 atoms): 726 s on 16 vCPUs (AMD EPYC)."]}